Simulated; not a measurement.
{"material": "In₀.₃₁₂₅Al₀.₃₁₂₅Ga₀.₃₇₅As₀.₃₁₂₅P₀.₆₈₇₅/Zn₀.₆₈₇₅Mg₀.₃₁₂₅S₀.₁₈₇₅Se₀.₈₁₂₅ on Ge(110)", "family": "junctions between semiconductors of different families", "design": {"substrate": "Ge", "face": "110", "first": "In0.3125Al0.3125Ga0.375As0.3125P0.6875", "second": "Zn0.6875Mg0.3125S0.1875Se0.8125"}, "junction": "In₀.₃₁₂₅Al₀.₃₁₂₅Ga₀.₃₇₅As₀.₃₁₂₅P₀.₆₈₇₅/Zn₀.₆₈₇₅Mg₀.₃₁₂₅S₀.₁₈₇₅Se₀.₈₁₂₅ on Ge(110)", "substrate": "Ge", "face": "110", "method": "VASP 6.6.1. Each layer is strained to the substrate's lattice and relaxed in r²SCAN+rVV10. Its band edges are HSE06's, plus the shift that spin–orbit coupling gives the valence edge in r²SCAN. A superlattice of the two, relaxed in r²SCAN, lines them up. An alloy's conduction edge is the centre of its lowest unfolded valley. In the first layer, high levels have a lower weight in that centre, which falls to nothing between 1.2 and 1.6 eV above the mean energy of the lower half of the valley's weight. In both layers, the small cell gives only each valley's mean over its equivalent points, which is split as the same strain splits it in the parent crystals, by their HSE06 runs. A parent with no gap, or with no run under this sign of strain, takes a similar crystal's splitting. An alloy's valence edge comes from the centre of its cell's three top levels, split again by the standard three-band formula, with its parents' calculated splitting under this strain and the cell's own strength of spin–orbit coupling.", "check_against_measurements": {"summary": "Against 14 measured junctions between families, the barrier for holes missed by 0.38 eV on average and by up to 0.75. Ten have germanium or its tin alloy as one side, six of them from one laboratory, and all ten steps came out too large in size. Only two join a III–V to a II–VI, and both came out about 0.2 eV too small. The other two, with silicon and copper chloride, came out 0.6 eV too small, and silicon-rich layers were left out of these rules after that was seen. Ten were measured on (001), where the offset depends on the interface's make-up, and all were calculated on (110). Barriers for electrons missed by 0.34 on average, their changes were no better than predicting none, and the gaps weren't scored.", "properties": {"barrier for holes": {"bar": "missed, with values 0.38 eV off on average against a bar of 0.34, though its error in a change is 0.17 where predicting no change has 0.49", "least_change_taken_as_resolved": "0.65 eV"}}, "failed": {"barrier for electrons": "an error in a change of 0.34 eV, against a bar of 0.17 and 0.33 for predicting no change"}}, "limits": "The atoms are at rest and the interfaces abrupt. Each layer is taken as coherent and uniform, whether or not it could be grown so. This method's gaps are mostly too small, by up to about 0.3 eV in cubic III–V compounds, 0.5 in cubic II–VI ones and 0.9 in ZnO, so it can close a narrow gap that is really open. Real interfaces between families mix and dope each other, which is left out. Against the centre of the top levels in cells of 256 atoms, in r²SCAN without spin–orbit coupling, an alloy's valence edge was mostly within 0.04 eV, but up to 0.12 too low in alloys of very unlike anions, whose highest, partly localised level lay up to 0.18 above it. The small cell also mixes the valleys, so the conduction edge can lie 0.3 eV or more above the cell's lowest level, and is then uncertain by about 0.1. The check against measurements was made without the lower weight of high levels or the parents' splitting of the valleys, so it doesn't test those steps.", "definition": "A barrier is the step in energy that a carrier meets in passing from the first layer into the second, as the mean of the superlattice's two interfaces. For electrons it is the second layer's conduction edge less the first's, and for holes the first layer's valence edge less the second's.", "barriers_eV": {"HSE06": {"electrons": -0.291, "holes": 0.957}, "HSE06 with spin–orbit coupling": {"electrons": -0.291, "holes": 0.915}}, "alignment_as_calculated": "of type II, with electrons in the second layer and holes in the first, whose edges lie 1.81 eV apart, though its smaller barrier is near enough to zero for the method's error to change the type", "first_layer": {"material": "In0.3125Al0.3125Ga0.375As0.3125P0.6875", "cell": "one special quasirandom structure of 32 atoms", "unstrained_a_by_Vegards_law_A": 5.649, "mean_strain_in_plane_percent": 0.02, "strain_along_growth_axis_percent": -0.11, "mean_tensile_stress_in_plane_GPa": 0.2, "mean_bond_lengths_A": {"Al–As": 2.444, "Al–P": 2.385, "Ga–As": 2.453, "Ga–P": 2.378, "In–As": 2.589, "In–P": 2.53}, "band_gap_eV": {"HSE06": 2.16, "HSE06 with spin–orbit coupling": 2.101}, "HSE06_valleys_above_conduction_edge_eV": {"X": [0.0, 0.0, 0.0], "Γ": [0.03], "Δ": [0.06, 0.06, 0.06], "L": [0.25, 0.25, 0.25, 0.25]}, "splitting_of_top_two_valence_bands_from_its_parents_under_this_strain_eV": 0.001, "small_cells_own_highest_level_above_the_valence_edge_eV": 0.039, "structure_before_relaxing": {"cell_A": [[7.99, 0.0, 0.0], [0.0, 11.3, 0.0], [0.0, 0.0, 7.988]], "symbols": ["In", "P", "Ga", "As", "Al", "As", "In", "As", "Al", "As", "Ga", "P", "Al", "P", "In", "P", "In", "As", "Ga", "P", "Ga", "P", "Al", "P", "In", "P", "Ga", "P", "Ga", "P", "Al", "P"], "positions_A": [[0.0, 0.0, 0.999], [0.0, 1.412, 2.996], [1.998, 2.825, 2.996], [1.998, 4.238, 0.999], [0.0, 0.0, 4.993], [0.0, 1.412, 6.99], [1.998, 2.825, 6.99], [1.998, 4.238, 4.993], [0.0, 5.65, 0.999], [0.0, 7.062, 2.996], [1.998, 8.475, 2.996], [1.998, 9.888, 0.999], [0.0, 5.65, 4.993], [0.0, 7.062, 6.99], [1.998, 8.475, 6.99], [1.998, 9.888, 4.993], [3.995, 0.0, 0.999], [3.995, 1.412, 2.996], [5.993, 2.825, 2.996], [5.993, 4.238, 0.999], [3.995, 0.0, 4.993], [3.995, 1.412, 6.99], [5.993, 2.825, 6.99], [5.993, 4.238, 4.993], [3.995, 5.65, 0.999], [3.995, 7.062, 2.996], [5.993, 8.475, 2.996], [5.993, 9.888, 0.999], [3.995, 5.65, 4.993], [3.995, 7.062, 6.99], [5.993, 8.475, 6.99], [5.993, 9.888, 4.993]]}, "structure_after_relaxing": {"cell_A": [[7.99, 0.0, 0.0], [0.0, 11.3, 0.0], [0.0, 0.0, 7.98]], "symbols": ["In", "P", "Ga", "As", "Al", "As", "In", "As", "Al", "As", "Ga", "P", "Al", "P", "In", "P", "In", "As", "Ga", "P", "Ga", "P", "Al", "P", "In", "P", "Ga", "P", "Ga", "P", "Al", "P"], "positions_A": [[-0.037, -0.046, 1.082], [-0.024, 1.483, 3.107], [1.943, 2.827, 3.052], [1.906, 4.253, 1.085], [-0.026, -0.039, 4.915], [-0.112, 1.362, 6.883], [2.035, 2.795, 6.937], [2.003, 4.391, 4.911], [-0.085, 5.65, 0.982], [-0.026, 7.081, 3.009], [2.034, 8.482, 3.05], [2.006, 9.783, 1.091], [-0.081, 5.667, 5.012], [-0.121, 6.98, 6.977], [1.97, 8.44, 6.929], [2.004, 9.986, 4.898], [4.036, -0.037, 0.982], [4.018, 1.501, 3.077], [6.046, 2.887, 3.035], [6.074, 4.14, 0.995], [4.045, -0.028, 4.987], [4.115, 1.385, 6.881], [5.964, 2.862, 6.935], [5.985, 4.269, 4.982], [4.065, 5.695, 1.033], [4.017, 7.162, 3.1], [5.958, 8.494, 3.034], [5.986, 9.679, 0.991], [4.073, 5.701, 4.95], [4.098, 7.063, 6.872], [6.006, 8.451, 6.928], [6.008, 9.878, 4.973]]}}, "second_layer": {"material": "Zn0.6875Mg0.3125S0.1875Se0.8125", "cell": "one special quasirandom structure of 32 atoms", "unstrained_a_by_Vegards_law_A": 5.684, "mean_strain_in_plane_percent": -0.6, "strain_along_growth_axis_percent": 0.54, "mean_tensile_stress_in_plane_GPa": -0.6, "mean_bond_lengths_A": {"Mg–S": 2.443, "Mg–Se": 2.534, "Zn–S": 2.352, "Zn–Se": 2.449}, "band_gap_eV": {"HSE06": 2.826, "HSE06 with spin–orbit coupling": 2.725}, "HSE06_valleys_above_conduction_edge_eV": {"Γ": [0.0], "X": [1.11, 1.11, 1.07], "Δ": [1.26, 1.26, 1.23], "L": [1.34, 1.34, 1.26, 1.26]}, "splitting_of_top_two_valence_bands_from_its_parents_under_this_strain_eV": 0.04, "small_cells_own_highest_level_above_the_valence_edge_eV": -0.003, "structure_before_relaxing": {"cell_A": [[7.99, 0.0, 0.0], [0.0, 11.3, 0.0], [0.0, 0.0, 8.067]], "symbols": ["Zn", "S", "Zn", "Se", "Zn", "Se", "Zn", "Se", "Mg", "S", "Mg", "Se", "Zn", "Se", "Mg", "S", "Mg", "Se", "Zn", "Se", "Zn", "Se", "Zn", "Se", "Zn", "Se", "Zn", "Se", "Zn", "Se", "Mg", "Se"], "positions_A": [[0.0, 0.0, 1.008], [0.0, 1.412, 3.025], [1.998, 2.825, 3.025], [1.998, 4.238, 1.008], [0.0, 0.0, 5.042], [0.0, 1.412, 7.059], [1.998, 2.825, 7.059], [1.998, 4.238, 5.042], [0.0, 5.65, 1.008], [0.0, 7.062, 3.025], [1.998, 8.475, 3.025], [1.998, 9.888, 1.008], [0.0, 5.65, 5.042], [0.0, 7.062, 7.059], [1.998, 8.475, 7.059], [1.998, 9.888, 5.042], [3.995, 0.0, 1.008], [3.995, 1.412, 3.025], [5.993, 2.825, 3.025], [5.993, 4.238, 1.008], [3.995, 0.0, 5.042], [3.995, 1.412, 7.059], [5.993, 2.825, 7.059], [5.993, 4.238, 5.042], [3.995, 5.65, 1.008], [3.995, 7.062, 3.025], [5.993, 8.475, 3.025], [5.993, 9.888, 1.008], [3.995, 5.65, 5.042], [3.995, 7.062, 7.059], [5.993, 8.475, 7.059], [5.993, 9.888, 5.042]]}, "structure_after_relaxing": {"cell_A": [[7.99, 0.0, 0.0], [0.0, 11.3, 0.0], [0.0, 0.0, 8.082]], "symbols": ["Zn", "S", "Zn", "Se", "Zn", "Se", "Zn", "Se", "Mg", "S", "Mg", "Se", "Zn", "Se", "Mg", "S", "Mg", "Se", "Zn", "Se", "Zn", "Se", "Zn", "Se", "Zn", "Se", "Zn", "Se", "Zn", "Se", "Mg", "Se"], "positions_A": [[-0.016, 0.104, 1.086], [0.008, 1.42, 3.042], [1.928, 2.777, 3.04], [2.024, 4.159, 1.025], [0.043, 0.063, 4.98], [0.001, 1.399, 7.061], [1.982, 2.84, 7.038], [1.966, 4.225, 5.014], [-0.001, 5.685, 1.097], [-0.039, 7.063, 3.118], [1.939, 8.503, 3.123], [1.92, 9.926, 1.032], [-0.016, 5.659, 4.988], [0.02, 7.003, 7.009], [1.995, 8.562, 6.981], [1.985, 10.024, 5.029], [3.998, 0.039, 1.038], [3.988, 1.47, 3.105], [6.063, 2.762, 3.047], [5.976, 4.14, 1.021], [3.95, 0.007, 5.033], [3.994, 1.445, 7.003], [6.01, 2.825, 7.033], [6.023, 4.206, 5.021], [4.008, 5.581, 1.026], [4.035, 7.017, 3.032], [6.047, 8.421, 3.072], [6.063, 9.878, 1.097], [4.008, 5.584, 5.025], [3.98, 6.957, 7.062], [5.996, 8.496, 7.049], [6.005, 9.961, 4.978]]}}, "superlattice_before_relaxing": {"cell_A": [[7.99, 0.0, 0.0], [0.0, 11.3, 0.0], [0.0, 0.0, 32.123]], "symbols": ["In", "P", "Ga", "As", "Al", "As", "In", "As", "Al", "As", "Ga", "P", "Al", "P", "In", "P", "In", "As", "Ga", "P", "Ga", "P", "Al", "P", "In", "P", "Ga", "P", "Ga", "P", "Al", "P", "In", "P", "Ga", "As", "Al", "As", "In", "As", "Al", "As", "Ga", "P", "Al", "P", "In", "P", "In", "As", "Ga", "P", "Ga", "P", "Al", "P", "In", "P", "Ga", "P", "Ga", "P", "Al", "P", "Zn", "S", "Zn", "Se", "Zn", "Se", "Zn", "Se", "Mg", "S", "Mg", "Se", "Zn", "Se", "Mg", "S", "Mg", "Se", "Zn", "Se", "Zn", "Se", "Zn", "Se", "Zn", "Se", "Zn", "Se", "Zn", "Se", "Mg", "Se", "Zn", "S", "Zn", "Se", "Zn", "Se", "Zn", "Se", "Mg", "S", "Mg", "Se", "Zn", "Se", "Mg", "S", "Mg", "Se", "Zn", "Se", "Zn", "Se", "Zn", "Se", "Zn", "Se", "Zn", "Se", "Zn", "Se", "Mg", "Se"], "positions_A": [[7.954, 11.254, 1.082], [7.966, 1.483, 3.107], [1.943, 2.827, 3.052], [1.906, 4.253, 1.085], [7.964, 11.261, 4.915], [7.879, 1.362, 6.883], [2.035, 2.795, 6.937], [2.003, 4.391, 4.911], [7.905, 5.65, 0.982], [7.965, 7.081, 3.009], [2.034, 8.482, 3.05], [2.006, 9.783, 1.091], [7.909, 5.667, 5.012], [7.87, 6.98, 6.977], [1.97, 8.44, 6.929], [2.004, 9.986, 4.898], [4.036, 11.263, 0.982], [4.018, 1.501, 3.077], [6.046, 2.887, 3.035], [6.074, 4.14, 0.995], [4.045, 11.272, 4.987], [4.115, 1.385, 6.881], [5.964, 2.862, 6.935], [5.985, 4.269, 4.982], [4.065, 5.695, 1.033], [4.017, 7.162, 3.1], [5.958, 8.494, 3.034], [5.986, 9.679, 0.991], [4.073, 5.701, 4.95], [4.098, 7.063, 6.872], [6.006, 8.451, 6.928], [6.008, 9.878, 4.973], [7.954, 11.254, 9.061], [7.966, 1.483, 11.087], [1.943, 2.827, 11.032], [1.906, 4.253, 9.065], [7.964, 11.261, 12.895], [7.879, 1.362, 14.863], [2.035, 2.795, 14.917], [2.003, 4.391, 12.891], [7.905, 5.65, 8.962], [7.965, 7.081, 10.989], [2.034, 8.482, 11.03], [2.006, 9.783, 9.071], [7.909, 5.667, 12.991], [7.87, 6.98, 14.957], [1.97, 8.44, 14.909], [2.004, 9.986, 12.878], [4.036, 11.263, 8.962], [4.018, 1.501, 11.056], [6.046, 2.887, 11.014], [6.074, 4.14, 8.975], [4.045, 11.272, 12.966], [4.115, 1.385, 14.86], [5.964, 2.862, 14.915], [5.985, 4.269, 12.962], [4.065, 5.695, 9.013], [4.017, 7.162, 11.08], [5.958, 8.494, 11.014], [5.986, 9.679, 8.971], [4.073, 5.701, 12.93], [4.098, 7.063, 14.852], [6.006, 8.451, 14.908], [6.008, 9.878, 12.953], [7.974, 0.104, 17.045], [0.008, 1.42, 19.001], [1.928, 2.777, 19.0], [2.024, 4.159, 16.985], [0.043, 0.063, 20.939], [0.001, 1.399, 23.021], [1.982, 2.84, 22.998], [1.966, 4.225, 20.974], [7.989, 5.685, 17.057], [7.952, 7.063, 19.078], [1.939, 8.503, 19.082], [1.92, 9.926, 16.991], [7.974, 5.659, 20.948], [0.02, 7.003, 22.968], [1.995, 8.562, 22.941], [1.985, 10.024, 20.988], [3.998, 0.039, 16.997], [3.988, 1.47, 19.065], [6.063, 2.762, 19.007], [5.976, 4.14, 16.981], [3.95, 0.007, 20.993], [3.994, 1.445, 22.962], [6.01, 2.825, 22.993], [6.023, 4.206, 20.98], [4.008, 5.581, 16.985], [4.035, 7.017, 18.992], [6.047, 8.421, 19.032], [6.063, 9.878, 17.057], [4.008, 5.584, 20.985], [3.98, 6.957, 23.022], [5.996, 8.496, 23.008], [6.005, 9.961, 20.937], [7.974, 0.104, 25.127], [0.008, 1.42, 27.083], [1.928, 2.777, 27.082], [2.024, 4.159, 25.067], [0.043, 0.063, 29.021], [0.001, 1.399, 31.103], [1.982, 2.84, 31.08], [1.966, 4.225, 29.056], [7.989, 5.685, 25.138], [7.952, 7.063, 27.16], [1.939, 8.503, 27.164], [1.92, 9.926, 25.073], [7.974, 5.659, 29.029], [0.02, 7.003, 31.05], [1.995, 8.562, 31.022], [1.985, 10.024, 29.07], [3.998, 0.039, 25.079], [3.988, 1.47, 27.147], [6.063, 2.762, 27.089], [5.976, 4.14, 25.062], [3.95, 0.007, 29.075], [3.994, 1.445, 31.044], [6.01, 2.825, 31.074], [6.023, 4.206, 29.062], [4.008, 5.581, 25.067], [4.035, 7.017, 27.074], [6.047, 8.421, 27.113], [6.063, 9.878, 25.138], [4.008, 5.584, 29.067], [3.98, 6.957, 31.104], [5.996, 8.496, 31.09], [6.005, 9.961, 29.019]]}, "superlattice_after_relaxing": {"cell_A": [[7.99, 0.0, 0.0], [0.0, 11.3, 0.0], [0.0, 0.0, 32.123]], "symbols": ["In", "P", "Ga", "As", "Al", "As", "In", "As", "Al", "As", "Ga", "P", "Al", "P", "In", "P", "In", "As", "Ga", "P", "Ga", "P", "Al", "P", "In", "P", "Ga", "P", "Ga", "P", "Al", "P", "In", "P", "Ga", "As", "Al", "As", "In", "As", "Al", "As", "Ga", "P", "Al", "P", "In", "P", "In", "As", "Ga", "P", "Ga", "P", "Al", "P", "In", "P", "Ga", "P", "Ga", "P", "Al", "P", "Zn", "S", "Zn", "Se", "Zn", "Se", "Zn", "Se", "Mg", "S", "Mg", "Se", "Zn", "Se", "Mg", "S", "Mg", "Se", "Zn", "Se", "Zn", "Se", "Zn", "Se", "Zn", "Se", "Zn", "Se", "Zn", "Se", "Mg", "Se", "Zn", "S", "Zn", "Se", "Zn", "Se", "Zn", "Se", "Mg", "S", "Mg", "Se", "Zn", "Se", "Mg", "S", "Mg", "Se", "Zn", "Se", "Zn", "Se", "Zn", "Se", "Zn", "Se", "Zn", "Se", "Zn", "Se", "Mg", "Se"], "positions_A": [[7.999, 11.291, 1.138], [7.976, 1.556, 3.127], [1.944, 2.9, 3.042], [1.9, 4.162, 0.967], [7.968, 11.321, 4.936], [7.885, 1.428, 6.904], [2.041, 2.868, 6.936], [2.008, 4.469, 4.903], [7.962, 5.617, 1.074], [7.981, 7.147, 3.016], [2.039, 8.565, 3.042], [2.003, 9.787, 1.042], [7.914, 5.741, 5.022], [7.875, 7.05, 6.984], [1.974, 8.506, 6.937], [2.009, 10.049, 4.908], [3.994, 11.281, 1.101], [4.019, 1.589, 3.118], [6.057, 2.963, 3.07], [6.094, 4.197, 1.045], [4.051, 11.334, 5.007], [4.121, 1.454, 6.894], [5.969, 2.929, 6.955], [5.992, 4.343, 5.013], [4.019, 5.628, 1.135], [4.024, 7.235, 3.098], [5.974, 8.58, 3.055], [5.997, 9.804, 1.064], [4.082, 5.783, 4.967], [4.103, 7.13, 6.9], [6.009, 8.518, 6.962], [6.014, 9.934, 5.014], [7.959, 11.329, 9.097], [7.965, 1.55, 11.136], [1.94, 2.904, 11.063], [1.904, 4.315, 9.08], [7.958, 11.338, 12.967], [7.867, 1.373, 14.998], [2.039, 2.778, 14.902], [2.0, 4.458, 12.941], [7.91, 5.719, 8.962], [7.97, 7.142, 10.979], [2.036, 8.552, 11.024], [2.01, 9.855, 9.073], [7.91, 5.748, 12.989], [7.872, 7.078, 14.909], [1.988, 8.443, 14.797], [2.007, 10.072, 12.861], [4.038, 11.337, 8.978], [4.017, 1.581, 11.063], [6.048, 2.961, 11.021], [6.081, 4.21, 8.986], [4.038, 11.361, 12.976], [4.12, 1.389, 14.91], [5.944, 2.842, 14.828], [5.992, 4.34, 12.965], [4.064, 5.756, 9.044], [4.019, 7.224, 11.117], [5.963, 8.558, 11.028], [5.989, 9.752, 8.996], [4.077, 5.777, 12.991], [4.106, 7.067, 14.973], [6.004, 8.476, 14.842], [5.989, 9.957, 12.955], [7.943, 0.059, 17.007], [-0.005, 1.354, 18.993], [1.92, 2.722, 19.015], [2.032, 4.256, 17.102], [0.042, 0.003, 20.924], [-0.002, 1.33, 23.005], [1.981, 2.767, 23.0], [1.964, 4.156, 20.99], [7.931, 5.713, 17.001], [7.942, 6.992, 19.086], [1.928, 8.419, 19.094], [1.922, 9.888, 17.027], [7.97, 5.587, 20.954], [0.02, 6.939, 22.97], [1.996, 8.495, 22.936], [1.979, 9.954, 20.983], [4.039, -0.028, 16.936], [3.973, 1.39, 19.025], [6.044, 2.686, 18.982], [5.933, 4.104, 16.938], [3.942, -0.058, 20.966], [3.994, 1.373, 22.945], [6.008, 2.758, 22.98], [6.017, 4.134, 20.956], [4.025, 5.704, 16.877], [4.03, 6.965, 19.005], [6.041, 8.337, 19.012], [6.063, 9.721, 16.962], [4.005, 5.514, 20.971], [3.981, 6.899, 22.998], [5.998, 8.427, 22.971], [6.003, 9.9, 20.895], [7.975, 0.022, 25.095], [0.003, 1.356, 27.03], [1.926, 2.707, 27.047], [2.019, 4.105, 25.048], [0.037, -0.003, 28.948], [-0.009, 1.384, 30.982], [1.975, 2.835, 31.08], [1.969, 4.159, 29.005], [7.982, 5.628, 25.142], [7.953, 7.002, 27.171], [1.941, 8.433, 27.162], [1.929, 9.854, 25.068], [7.968, 5.567, 29.019], [0.004, 6.884, 31.102], [1.978, 8.513, 31.046], [1.975, 9.953, 29.069], [4.008, -0.029, 25.057], [3.985, 1.392, 27.131], [6.056, 2.693, 27.086], [5.977, 4.076, 25.053], [3.955, -0.066, 29.066], [4.01, 1.436, 31.012], [6.024, 2.884, 31.222], [6.019, 4.121, 29.072], [4.01, 5.517, 25.036], [4.035, 6.961, 27.025], [6.046, 8.359, 27.091], [6.063, 9.802, 25.104], [4.015, 5.493, 28.98], [3.98, 6.956, 30.945], [6.003, 8.456, 31.109], [6.014, 9.883, 29.004]]}, "run_times": ["r²SCAN+rVV10 relaxation of a strained layer in VASP, 2 runs (32 atoms): 1,595 to 4,507 s each on 16 vCPUs (AMD EPYC).", "r²SCAN and HSE06 levels of a strained layer in VASP, 2 runs (32 atoms): 1,563 to 1,673 s each on 16 vCPUs (AMD EPYC).", "r²SCAN levels of a strained layer, without and with spin–orbit coupling, in VASP, 2 runs (32 atoms): 457 to 588 s each on 16 vCPUs (Intel Xeon).", "r²SCAN relaxation of the superlattice in VASP (128 atoms): 5,047 s on 60 vCPUs (Intel Xeon)."]}